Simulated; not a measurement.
{"step": "N2H4* → NH2NH* + H*", "covered_by": "Br*, 7 in the cell, or 6.3 a nm²", "face": "Mo(321)", "about": "Part of a network of reactions for the thermal atomic layer deposition of Mo on itself. The slab was cut from the crystal at rev-vdW-DF2's lattice (a = 3.149 Å), and is 8.2 Å thick, with its lowest 45% of atoms held. It has narrow (110) terraces, between close-packed steps. In rev-vdW-DF2's tests of this slab with Cl, CO and an adatom, a finer k-mesh than the energies' moved an energy of adsorption by up to 0.02 eV (0.9%), a wider cell (where the site was the same) by 0.010 eV (0.5%), and more held layers by 0.007 eV (0.4%), where the percentages are of those energies' mean size.", "method": "Plane-wave PAW DFT in our DFT code. rev-vdW-DF2 made the structures and vibrations, from starts that learned potentials proposed, and r²SCAN+rVV10, optB88-vdW and RPBE are single points on those structures. optB88-vdW is close kin to rev-vdW-DF2, so their agreement shows little. RPBE has no dispersion, so it binds large fragments too weakly, to the slab and to each other. A star marks what is adsorbed. Energies are electronic, with no zero-point energy unless they say so. PET-MAD ran with D3 dispersion. The slab is Mo66, with its lowest 30 atoms held, in a cell of 1.11 nm² by 25 Å, with a dipole correction. Its k-mesh is 2×2 shifted for structures and 3×3 for energies, which are extrapolated from a Gaussian smearing of 0.2 eV. Each energy had a search for lower electronic states. rev-vdW-DF2's also tested for a magnet, and the other methods have spin only where it found one. In a bond or a structure the slab's atoms are marked (s) and the layer's (l), and z is from the slab's highest atom under the layer alone. Atoms count as bonded within 1.22 times the sum of their covalent radii plus 0.1 Å, and hollows of different stacking aren't told apart. Wavenumbers are with the slab held still, so by the reduced mass the stretch of a bond to one of its atoms is too low, by up to about half where that atom is much the lighter. The layer is held still too, so the stretch of a heavy atom's bond to one of its light atoms can be several times too low. The layer's copies are spectators, and whatever the equation names is added to them. Every structure has that same count, which stay whole on the slab but are arranged anew, and its energy is taken against the layer alone, as its own search arranged it, which needn't be the lowest way. What is added can squeeze the spectators into the rest of a small cell, which can cost more than on a wide face at this coverage. Only a metal atom that is added, bare or in a complex, may bond to spectators, and not if one of its ligands is their like. Any other bond to one counts as another species, and so as another step. Whether such a layer would form, or last at a process's temperature, isn't tested here. Each reactant and product is at its lowest found, in a cell of its own with the whole layer.", "the_layer_alone_in_rev-vdW-DF2": {"copies_by_their_bonds": {"Br to 3 Mo": 4, "Br to 2 Mo": 3}}, "search": "The learned potential PET-MAD began 18 scans and 40 guesses with the bonds half made, tried tops in 96 further arrangements of the spectators, and refined the lowest. DFT tried 3 of its lowest paths, and a lower one may exist. Moves between sites, of the spectators too, are taken to be faster than the step.", "known_errors": ["Against 15 barriers of small molecules on Ru, Rh, Ir and NiAl, derived from measurements (three are those of functionals that match molecular beams, one of them RPBE), the mean absolute error was 0.41 eV (46% of the mean size) in rev-vdW-DF2, 0.50 (55%) in r²SCAN+rVV10, 0.35 (39%) in optB88-vdW and 0.16 (18%) in RPBE. On average rev-vdW-DF2 put the 7 from the gas 0.56 eV (77%) too low, the 5 splittings on the surface 0.29 eV (31%) too low and the 3 recombinations 0.28 eV (22%) too high. In rev-vdW-DF2, 29 differences between them of over 0.2 eV (0.87 on average) were 58% off, and 86% had the right sign. So rev-vdW-DF2 missed our pass mark (0.2 eV and 25%, with differences under 50% off and 85% right in sign). RPBE met it. Trends between faces are barely tested. No measured case had a halogen, a precursor or a large ligand, or was on Mo or a silicide.", "That check is of clean faces. Among spectators only two values were checked, water's binding among O on Ru and CO's barrier to burning among O on Rh (with 0.44 of a layer, against the measured 0.5), and the mean absolute error was 0.18 eV (20% of the mean size) in rev-vdW-DF2, 0.33 (37%) in r²SCAN+rVV10, 0.18 (21%) in optB88-vdW and 0.27 (30%) in RPBE. These are too few for a pass.", "A lower arrangement may exist. A fragment that is no step's reactant has seldom had such a start.", "Of 161 random states and tops on covered faces, a search twice as long from another seed found one lower by over 0.1 eV for 29 (18%), by 1.12 eV at most, and only a higher one for 25. It found one for 1 of the 2 that had none.", "In 14 random cases with no spin in the narrower cells, VASP's r²SCAN+rVV10 gave the saddles' heights over their two ends within 0.008 eV of this program's on average (1.0% of their mean size), and 0.04 eV at worst."], "outcome": "The top is a saddle that was converged on DFT's forces, with a negative curvature along its mode. DFT relaxations from its two sides gave the structures before and after it. Those could stop at 0.05 eV/Å, so either may be a shelf and no true minimum.", "top_above_the_reactants_eV": {"covered": {"rev-vdW-DF2": 0.69, "r²SCAN+rVV10": 0.7, "optB88-vdW": 0.77, "RPBE": 0.73, "range": "0.08 eV, 11% of their mean size (0.08 eV without RPBE)"}, "clean": {"rev-vdW-DF2": 0.6, "r²SCAN+rVV10": 0.65, "optB88-vdW": 0.66, "RPBE": 0.81}}, "top_above_the_free_molecule_eV": {"covered": {"rev-vdW-DF2": -0.84, "r²SCAN+rVV10": -0.99, "optB88-vdW": -0.78, "RPBE": 0.25, "range": "1.24 eV, 173% of their mean size (0.21 eV without RPBE)", "signs": "differ, but only by RPBE's"}, "clean": {"rev-vdW-DF2": -1.28, "r²SCAN+rVV10": -1.41, "optB88-vdW": -1.2, "RPBE": -0.33}}, "top_above_the_products_eV": {"covered": {"rev-vdW-DF2": 1.55, "r²SCAN+rVV10": 1.63, "optB88-vdW": 1.56, "RPBE": 1.44, "range": "0.19 eV, 12% of their mean size (0.08 eV without RPBE)"}, "clean": {"rev-vdW-DF2": 1.73, "r²SCAN+rVV10": 1.89, "optB88-vdW": 1.8, "RPBE": 1.84}}, "reaction_energy_eV": {"covered": {"rev-vdW-DF2": -0.86, "r²SCAN+rVV10": -0.93, "optB88-vdW": -0.79, "RPBE": -0.71, "range": "0.22 eV, 27% of their mean size (0.14 eV without RPBE)", "signs": "agree"}, "clean": {"rev-vdW-DF2": -1.14, "r²SCAN+rVV10": -1.24, "optB88-vdW": -1.15, "RPBE": -1.03}}, "rise_of_the_top_from_the_clean_face_eV": {"rev-vdW-DF2": 0.44, "r²SCAN+rVV10": 0.42, "optB88-vdW": 0.42, "RPBE": 0.57, "range": "0.15 eV, 32% of their mean size (0.02 eV without RPBE)", "signs": "agree"}, "rates": {"about": "By transition-state theory, at kT/h over the highest in free energy of the top and the two sides, with no tunnelling, diffusion or count of equivalent paths. Where two fragments meet, a constant is per site, and is to be multiplied by both coverages. The adsorbate's atoms vibrate harmonically on a rigid slab, with imaginary modes and those under 50 cm⁻¹ raised to that, which understates the entropy of what is loosely bound. They leave out the layer's own vibrations and the entropy of its arrangements.", "°C": [200, 300, 400], "forward": {"rev-vdW-DF2_zero_point_change_to_the_top_eV": -0.18, "rev-vdW-DF2_prefactor_over_the_top_at_300_°C_per_s": "4.4e+12", "log10_rate_constant_per_s": {"rev-vdW-DF2": [7.2, 8.2, 8.9], "r²SCAN+rVV10": [7.0, 8.1, 8.8], "optB88-vdW": [6.4, 7.5, 8.3], "RPBE": [6.8, 7.8, 8.6], "range": [0.8, 0.7, 0.6], "range_without_RPBE": [0.8, 0.7, 0.6]}}, "backward": {"rev-vdW-DF2_zero_point_change_to_the_top_eV": -0.05, "rev-vdW-DF2_prefactor_over_the_top_at_300_°C_per_s": "1.2e+13", "log10_rate_constant_per_s": {"rev-vdW-DF2": [-3.0, -0.2, 1.9], "r²SCAN+rVV10": [-3.9, -0.9, 1.2], "optB88-vdW": [-3.1, -0.2, 1.8], "RPBE": [-1.9, 0.8, 2.7], "range": [2.0, 1.7, 1.5], "range_without_RPBE": [0.9, 0.7, 0.7]}}, "from_the_gas": {"about": "Of an ideal gas that is trapped at every collision, and then either leaves or takes this step, on 15 sites a nm². It assumes a free way to where the path begins, which may be a ready hole in the layer, so the real chance may be orders of magnitude lower.", "collisions_per_site_and_s_at_10_Pa": [14000.0, 13000.0, 12000.0], "log10_chance_per_collision_if_the_way_in_is_free": {"rev-vdW-DF2": [0.0, 0.0, 0.0], "r²SCAN+rVV10": [0.0, 0.0, 0.0], "optB88-vdW": [0.0, 0.0, 0.0], "RPBE": [-6.6, -6.2, -5.9], "range": [6.6, 6.2, 5.9], "range_without_RPBE": [0.0, 0.0, 0.0]}}}, "in_rev-vdW-DF2": {"apart": {"N2H4*": "N to 1 Mo (×2)", "H*": "H to 3 Mo", "NH2NH*": "N to 2 Mo; N to 1 Mo"}, "along_the_path": {"before": {"eV_against_the_top_on_the_structures_mesh": -0.36, "parting_N1–H3_Å": 1.04, "bonded": "N to 1 Mo (×2)"}, "top": {"eV_against_the_top_on_the_structures_mesh": 0.0, "parting_N1–H3_Å": 1.29, "bonded": "N to 2 Mo; H to 1 Mo; N to 1 Mo"}, "after": {"eV_against_the_top_on_the_structures_mesh": -0.87, "parting_N1–H3_Å": 2.12, "bonded": "N to 2 Mo; H to 3 Mo; N to 1 Mo"}}, "at_the_top": {"bonds_to_the_slab_Å": {"N1–Mo(s)": [2.22, 2.41], "H3–Mo(s)": [1.98], "N4–Mo(s)": [2.25]}, "own_bonds_Å": {"N1–H2": 1.04, "N1–H3": 1.29, "N1–N4": 1.45, "N4–H5": 1.03, "N4–H6": 1.03}, "bader_charge_e": -0.26, "bader_charges_e": {"N1": -0.75, "H2": 0.39, "H3": 0.06, "N4": -0.74, "H5": 0.39, "H6": 0.39}, "work_function_eV": {"the_layer_alone": 4.72, "with_it": 4.56}, "wavenumbers_cm-1": "1042i 182 238 338 374 454 573 737 917 1021 1083 1207 1297 1444 1537 3181 3223 3343", "to_the_nearest_spectators_Å": ["H2–Br(l) 2.58", "H6–Br(l) 2.97", "N1–Br(l) 3.11"], "structure_Å": "N1 0.00 0.00 0.88; H2 -0.11 0.79 1.55; H3 0.99 0.47 0.21; N4 0.56 -1.17 1.53; H5 0.08 -1.34 2.42; H6 1.57 -1.04 1.71; Mo(s) 0.14 0.03 -1.52; Mo(s) -1.91 -0.66 -0.02; Mo(s) 0.15 -2.67 -0.10; Br(l) 0.10 3.36 1.45; Br(l) 3.72 1.01 1.75; Br(l) -2.77 0.30 2.26"}}, "doubts": ["The barrier to getting through the layer from the gas has no estimate here, and may be what limits this step."], "run_times": ["a search for a fragment's layers with the learned potential PET-MAD (80 atoms): 1,200 s on 16 vCPUs (AMD EPYC).", "anneals by molecular dynamics, and relaxations with a learned potential, and not DFT (73 atoms): 96 s on one shared H100.", "relaxations with a learned potential, and not DFT (73 atoms): 1 s on one shared H100.", "rev-vdW-DF2 relaxation of a slab in our DFT code, 4 runs (73 atoms): 66 to 90 s each on 16 vCPUs (AMD EPYC).", "rev-vdW-DF2 single point on a slab in our DFT code, with a search for lower electronic states, 3 runs (73 to 79 atoms): 28 to 418 s each on 16 vCPUs (AMD EPYC).", "a search for a fragment's poses with the learned potential PET-MAD (72 atoms): 180 s on 16 vCPUs (AMD EPYC).", "a search for a step's saddles with the learned potential PET-MAD, 2 runs (72 to 79 atoms): 943 to 1,062 s each on 16 vCPUs (AMD EPYC, Intel Xeon).", "a search for a fragment's poses among spectators with the learned potential PET-MAD (79 atoms): 280 s on 16 vCPUs (Intel Xeon).", "rev-vdW-DF2 search for a saddle and its ends in our DFT code, with the learned potential PET-MAD choosing the steps (79 atoms): 2,236 s on 16 vCPUs (Intel Xeon).", "r²SCAN+rVV10 single point on a slab in our DFT code, with a search for lower electronic states, 2 runs (73 to 79 atoms): 143 to 178 s each on 16 vCPUs (AMD EPYC).", "optB88-vdW single point on a slab in our DFT code, with a search for lower electronic states, 2 runs (73 to 79 atoms): 58 to 136 s each on 16 vCPUs (AMD EPYC, Intel Xeon).", "RPBE single point on a slab in our DFT code, with a search for lower electronic states, 2 runs (73 to 79 atoms): 48 to 105 s each on 16 vCPUs (AMD EPYC, Intel Xeon).", "rev-vdW-DF2 force constants of an adsorbate by finite differences in our DFT code (79 atoms): 624 s on 16 vCPUs (AMD EPYC)."]}